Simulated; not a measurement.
{"formula": "Fe5O3F7", "space_group": "C2", "property": "Bader charges", "method": {"name": "r²SCAN+U (U = 2.5 eV on Fe), with Bader's analysis of the density", "program": "our DFT code", "known_error": "In our tests on over 100 crystals, our DFT code's and VASP's mean charges of an element differed by 0.01 e in the median, and by about 0.3 e at most, in perchlorates, where our DFT code's match a calculation with all the electrons."}, "notes": ["Sites are numbered by element in the order of the structure's list, and are given only where an element's atoms differ by 0.05 e or more.", "A Bader charge is not an oxidation state: in a salt it's usually smaller, and in an alloy it also counts how the atoms share the space.", "Our own script averages the atoms' charges, and gives any maximum of the density on a bond between two like atoms of a non-metal or metalloid to those atoms.", "The remaining notes are on the crystal's structure and ground state.", "In our tests on five chlorides and bromides, the gap in r²SCAN with a U was up to 1.5 eV too narrow. We have tested no fluoride, whose gap may be several eV too narrow.", "r²SCAN+U can choose the wrong magnetic order, or give one to a crystal that really has none."], "caution": "The crystal's structure or ground state is in some doubt; see the notes after the results.", "values": {"mean_charges_e": {"Fe": 1.84, "O": -1.21, "F": -0.79}, "charges_of_unlike_sites_e": {"Fe1": 2.03, "Fe2": 2.0, "Fe3": 1.59, "Fe4": 2.0, "Fe5": 1.99, "Fe6": 1.58}, "mean_basin_volumes_Å3": {"Fe": 8.5, "O": 13.6, "F": 12.7}}, "structure": {"cell": {"a": 6.713, "b": 6.588, "c": 15.586, "beta": 90.16}, "sites": [["Fe", "2a", 0, 0, 0], ["Fe", "2b", 0, 0.4805, 0.5], ["Fe", "4c", 0.0016, 0.0227, 0.6015], ["Fe", "4c", 0.0021, 0.481, 0.2992], ["Fe", "4c", 0.0093, 0.0284, 0.1923], ["Fe", "4c", 0.0333, 0.4997, 0.895], ["O", "4c", 0.0006, 0.3223, 0.4], ["O", "4c", 0.0024, 0.3062, 0.7941], ["O", "4c", 0.1791, 1.0021, 0.0968], ["F", "2a", 0, 0.2997, 0], ["F", "2a", 0, 0.7003, 0], ["F", "4c", -0.0002, 0.7127, 0.4006], ["F", "4c", 0.0056, 0.7168, 0.7888], ["F", "4c", 0.2014, 0.0107, 0.7075], ["F", "4c", 0.2083, 0.0042, 0.9009], ["F", "4c", 0.2014, 0.0096, 0.294], ["F", "4c", 0.2078, 0.0176, 0.4998]], "relaxed_in": "r²SCAN+U (U = 2.5 eV on Fe)", "starting_structure": "a calculated one from the Materials Project"}, "ground_state": {"method": "r²SCAN+U", "program": "our DFT code", "energy_above_hull_meV_per_atom": 36, "magnetic_order": "ferrimagnetic", "kind_of_order_is_decided_in_this_method": false}, "notes_on_the_results": {"notes": ["The remaining notes are on the crystal's structure and ground state.", "The magnetic order is undecided, since the lowest states are too close to rank with confidence.", "The gap depends on the order: in r²SCAN+U and on the same k-points, another state, with opposed spins and no net moment, has a gap that is 0.06 eV narrower."]}, "run_times": {"this_property": ["Our DFT code, r²SCAN+U single point with Bader charges (30 atoms, 120 k-points, spin-polarised): 91 s on 16 vCPUs (AMD EPYC)."]}}